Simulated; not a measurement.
{"formula": "SnSe", "space_group": "Pnma", "property": "point defect", "of": {"defect": "interstitial Sn"}, "method": {"name": "r²SCAN+rVV10 supercell at one k-point, searched from several starting structures in PBEsol, corrected for its size, and set against HSE06's band edges", "program": "VASP 6.6.1, with our DFT code for the band edges and the permittivity, and pydefect 0.10.1 for the correction"}, "notes": ["Charges from +4 to 0 were calculated, in a supercell of 48 atoms whose images lie 10.0 Å apart. There, at one mean-value k-point, away from Γ, VASP relaxed 22 defect structures with PBEsol, and then, with r²SCAN+rVV10, the best at each charge that the defect held. A relaxation stops, often at its first step in the second functional, once it is predicted to gain under 4 meV more in the first or 8 meV in the second, and that gain is counted. One that runs out of steps may have up to 50 meV left. The size correction (after Kumagai and Oba) uses a static permittivity of 26 to 37 by axis."], "caution": "Some of these results are doubtful; see the notes after them.", "structure": {"cell": {"a": 11.528, "b": 4.121, "c": 4.577}, "sites": [["Sn", "4c", 0.1179, 0.25, 0.1162], ["Se", "4c", 0.3536, 0.25, 0.0145]], "relaxed_in": "r²SCAN+rVV10", "starting_structure": "a calculated one from the Open Quantum Materials Database"}, "values": {"host_band_gap_eV": 1.04, "stable_charges": null, "transition_levels": [{"charges": "+2/+1", "above_valence_band_eV": null, "below_conduction_band_eV": null}, {"charges": "+1/0", "above_valence_band_eV": 0.9, "below_conduction_band_eV": 0.14, "kind": "probably a shallow donor"}], "formation_energy_with_fermi_level_at_valence_band_top_eV": {"+4": 1.22, "+2": null, "+1": 1.8, "0": 2.7}, "formation_energy_with_fermi_level_in_mid_gap_eV": null, "growth_for_these_energies": {"favours_the_defect": "most", "chemical_potentials_from_elements_at_0_K_eV": {"Sn": 0.0}, "in_equilibrium_with": ["elemental Sn"]}, "opposite_growth": {"chemical_potentials_from_elements_at_0_K_eV": {"Sn": -0.58}, "in_equilibrium_with": ["solid SnSe₂ from the Materials Project"], "adds_to_formation_energy_eV": 0.58}, "unpaired_electrons": {"+2": 0, "+1": 1, "0": 0}}, "ground_state": {"method": "r²SCAN+rVV10", "program": "our DFT code", "energy_above_hull_meV_per_atom": 0, "magnetic_order": "none"}, "notes_on_the_results": {"notes": ["Aligned by the mean electrostatic potential, HSE06's valence-band top lies 0.12 eV below r²SCAN+rVV10's, and its conduction-band bottom 0.06 eV above r²SCAN+rVV10's, whose gap is 0.87 eV with the supercell's settings. These values leave out spin–orbit coupling, which narrows the ground state's gap by 0.03 eV. Unless it is said below, a deep level stays put while those edges move, so its depth changes by that edge's shift.", "At a charge of +1 and 0 the electron has a wide orbital made of the band's own states, so that electron's energy is counted from the conduction-band bottom, and moves with it from r²SCAN to HSE06.", "At a charge of +2, it has 3 Se at 2.65 to 3.07 Å and 3 Sn at 2.91 to 3.16 Å, and 2 Sn atoms have moved 0.6 to 0.7 Å away from it. At a charge of +1, with one unpaired electron and 39% of the atoms' spin on three Sn, it has 3 Se at 2.72 to 2.75 Å and 2 Sn at 2.87 to 2.99 Å, and one Sn atom has moved 0.9 Å away from it. At a charge of 0, it has 4 Se at 2.70 to 3.20 Å and 2 Sn at 2.92 to 2.99 Å, and 2 Sn atoms have moved 0.7 to 0.8 Å away from it.", "At a charge of +4 it or the atoms near it can rearrange, but the best such structure that was found misses being stable by 0.13 eV where it comes nearest: it has 3 Se at 2.57 to 2.72 Å and 1 Sn at 2.84 Å, and one Sn atom has moved 1.3 Å away from it.", "The following capture's numbers are only for information, and aren't settled, since the energy of one of its two charges isn't. At a charge of +1 the defect can capture a hole from the valence-band top, which frees 0.71 eV. Its luminescence isn't settled, since with the atoms held the charge of +2 came out below its relaxed state, so these numbers are only for information. The relaxation is −0.05 eV within the cell, and 0.01 eV with the correction for its size, which would put the emission's peak at 0.70 eV.", "No run was made at a negative charge, since the search stops where PBEsol shows no level of the defect's own for more electrons, so such a state isn't ruled out.", "These further numbers aren't settled. A state at a charge of +3 isn't counted, since a carrier is too loosely held for this method to be trusted on its energy. If it is counted, then by r²SCAN+rVV10's own states, at +4, +3, +2, +1 and 0, (+3/+2) lies 0.01 eV above the valence-band top. A carrier in a wide orbital is counted from its band edge there, and moves with it from r²SCAN to HSE06. The energy of so spread a hole depends on the cell. At its one k-point, the perfect crystal's highest filled level lies 0.09 eV below the valence-band top.", "At a charge of +2 the search missed a lower structure, that of the next charge, so its energy and levels aren't settled. That charge may be the lowest in mid-gap, so the energy there isn't settled.", "These numbers aren't settled, and are only for information. The charges that came out stable are +2, +1 and 0. With the Fermi level at the valence-band top, the formation energy came out at 1.09 eV at a charge of +2. Counted from the valence-band top, the runs put the level (+2/+1) at 0.71 eV. In mid-gap the formation energy came out at 2.13 eV.", "The level (+1/0) is probably shallow, since nearly all of its depth is the correction for the cell's size. The size correction reaches 1.7 eV, so the energy at a charge of +4 is less sure. Each charge's spin was chosen at a k-point that splits degenerate levels, and in PBEsol unless another came close there, so a higher one may be the true one. Only the nearest neighbours are listed, so longer bonds may be left out.", "The remaining notes are on the crystal's structure and ground state.", "The crystal's relaxation began in space group Pmc2_1 with 8 atoms in the primitive cell, and ended within 0.03 Å of the higher symmetry of space group Pnma.", "At its size, the gap in r²SCAN+rVV10 is typically 20 to 40% too narrow, by our tests, and can be under half the real one."], "on_the_method": {"known_error": "This sort of defect wasn't checked systematically, but donors' levels deeper than 0.1 eV were 0.4 eV from measured ones on average, and anion vacancies' 0.6 eV; formation energies were 0.5 eV off for Schottky and Frenkel pairs, nearly all in halides, and a like calculation of neutral oxygen vacancies was 0.8 eV off."}}, "run_times": {"this_property": ["Our DFT code, r²SCAN single point, 2 runs (8 atoms): 8 s (48 k-points) and 13 s (192 k-points) on 4 vCPUs (AMD EPYC).", "Our DFT code, r²SCAN single point with band energies, 3 runs (8 atoms, 48 k-points): from 11 s (bands at 27 k-points) to 17 s (bands at 50 k-points) on 4 vCPUs (AMD EPYC), summing to 45 s.", "Our DFT code, HSE06 single point with band energies (8 atoms, 72 k-points, bands at 5 k-points): 94 s on 16 vCPUs (AMD EPYC).", "Our DFT code, r²SCAN single point with band energies (8 atoms, 96 k-points, bands at 4 k-points): 16 s on 4 vCPUs (Intel Xeon).", "Our DFT code, r²SCAN DFPT Γ-point phonons, permittivity and Born charges with their ground state (8 atoms, 100 k-points, 440-point k-mesh for the density and further k-points of its own for the field's response): 2.2 min on 16 vCPUs (AMD EPYC).", "pydefect, finite-size charge corrections, 22 runs: 2 to 3 s each on 4 vCPUs, summing to 59 s.", "Its runs, timed or not, include those on the perfect crystal, and any on an element, but not those behind its hull of competing phases."]}}